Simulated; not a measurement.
{"formula": "K4MnMo3O12", "space_group": "P-1", "property": "band gap", "method": {"name": "HSE06, without phonons or spin–orbit coupling", "program": "dft", "known_error": "In our tests on 44 magnetic insulators of 3d metals, HSE06 missed the measured gap, mostly an edge of absorption, by 0.7 eV on average, and was usually too wide."}, "notes": ["Excitations within a partly filled d shell can absorb light far below this gap.", "Coordinates of k are in the reciprocal axes of the conventional cell.", "The remaining notes are on the crystal's structure and ground state.", "r²SCAN+U can choose the wrong magnetic order, or give one to a crystal that really has none."], "values": {"band_gap_eV": 3.92, "gap_type": "direct", "valence_top_at": "zone-boundary point k = (0, 0.5, −0.5)", "conduction_bottom_at": "zone-boundary point k = (0, 0.5, −0.5)", "least_direct_gap_eV": 3.92, "sizes_of_the_largest_moments_within_atomic_spheres_μB": {"Mn": 4.12}}, "structure": {"cell": {"a": 7.748, "b": 9.913, "c": 10.065, "alpha": 92.92, "beta": 106.54, "gamma": 105.44}, "sites": [["K", "1a", 0, 0, 0], ["K", "1d", 0.5, 0, 0], ["K", "2i", 0.1445, 0.5663, 0.8838], ["K", "2i", 0.2474, 0.5261, 0.4732], ["K", "2i", 0.2761, 0.2371, 0.7766], ["Mn", "2i", 0.3476, 0.1214, 0.4504], ["Mo", "2i", 0.1189, 0.8487, 0.6112], ["Mo", "2i", 0.2571, 0.8084, 0.2479], ["Mo", "2i", 0.3804, 0.3608, 0.1869], ["O", "2i", 0.0531, 0.6912, 0.2658], ["O", "2i", 0.1074, 0.1482, 0.4967], ["O", "2i", 0.104, 0.6713, 0.6311], ["O", "2i", 0.1757, 0.9461, 0.7767], ["O", "2i", 0.201, 0.4413, 0.1327], ["O", "2i", 0.2483, 0.9867, 0.2651], ["O", "2i", 0.2643, 0.7824, 0.0767], ["O", "2i", 0.3031, 0.9175, 0.5361], ["O", "2i", 0.3436, 0.2175, 0.0593], ["O", "2i", 0.387, 0.3084, 0.3568], ["O", "2i", 0.4032, 0.5117, 0.7904], ["O", "2i", 0.4623, 0.7739, 0.3599]], "relaxed_in": "r²SCAN+U (U = 1.7 eV on Mn and 2.7 eV on Mo)", "starting_structure": "a calculated one from the Materials Project"}, "ground_state": {"method": "r²SCAN+U", "program": "dft", "energy_above_hull_meV_per_atom": 0, "band_gap_eV": 3.0, "magnetic_order": "antiferromagnetic"}, "run_times": {"this_property": ["HSE06 single point with band energies (40 atoms, 12 k-points, bands at 6 k-points, spin-polarised): 94 s on 32 vCPUs (AMD EPYC)."]}}